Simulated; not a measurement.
{"formula": "CuCrP2Se6", "space_group": "C2", "property": "piezoelectric response", "method": {"name": "r²SCAN+rVV10, from the Berry phases and stresses of strained cells, the Born charges and the vibrations at Γ, at 0 K, with those charges from Berry phases, and with the electronic permittivity in PBEsol+U (U = 2.8 eV on Cr), in its magnetic order", "program": "dft", "known_error": "In our tests of r²SCAN on three crystals like wurtzite, d₃₃ was 2 to 20% from the measured one, and a soft crystal's coefficients, or those whose electrons' and atoms' parts largely cancel, can be much further off; none of those tests was on a magnet."}, "notes": ["The coefficients are the independent ones of one domain, in Voigt's notation, with x along a and y in the plane of a and b. e is for a held strain, and d for a free crystal. Both change sign in the inverted crystal.", "The remaining notes are on the crystal's structure and ground state.", "Without a U, the gap in r²SCAN+rVV10 of a compound with moments on an open d shell can be several times too narrow.", "r²SCAN+rVV10 can choose the wrong magnetic order, or give one to a crystal that really has none."], "caution": "Some of these results are doubtful; see the notes after them.", "values": {"largest_longitudinal_e_C_per_m2": null, "largest_longitudinal_d_pC_per_N": null, "largest_shear_d_pC_per_N": null, "size_of_hydrostatic_d_pC_per_N": null, "largest_longitudinal_g_mV_m_per_N": null, "largest_thickness_coupling_k2_percent": null, "largest_shear_thickness_coupling_k2_percent": null, "largest_clamped_film_e31f_C_per_m2": null, "largest_harvesting_figure_GPa": null, "e_C_per_m2": null, "d_pC_per_N": null}, "structure": {"cell": {"a": 6.205, "b": 10.751, "c": 6.946, "beta": 106.89}, "sites": [["Cu", "2a", 0, 0, 0], ["Cr", "2a", 0, 0.6597, 0], ["P", "4c", 0.0536, 0.3269, 0.1654], ["Se", "4c", 0.2347, 0.8205, 0.2441], ["Se", "4c", 0.2422, 0.502, 0.246], ["Se", "4c", 0.2383, 0.658, 0.7549]], "relaxed_in": "r²SCAN+rVV10", "starting_structure": "a calculated one from the Materials Project"}, "ground_state": {"method": "r²SCAN+rVV10", "program": "dft", "energy_above_hull_meV_per_atom": 0, "magnetic_order": "ferromagnetic", "kind_of_order_is_decided_in_this_method": false}, "notes_on_the_results": {"notes": ["Perturbation theory here doesn't take r²SCAN with spin, so the electronic permittivity, on which k² and g rest in part, is PBEsol+U's. HSE06 gave no electronic permittivity. The response to a field didn't converge with the k-points of our usual mesh, and no finer one was run. So PBEsol stood in for HSE06, with a U of 2.8 eV on Cr. In our tests PBEsol+U's value was 8 to 34% above HSE06's in seven magnets, and 81% in one with a narrow gap, so it doesn't compare well with another crystal's in HSE06.", "The numbers that follow are only as calculated, and are too unsure to count as results. A small error in the forces would change the coefficients e by more than a quarter, mostly through the vibration at 21 cm⁻¹. That vibration's kinetic energy is 81% Cu and 16% Se.", "Piezoelectric stress coefficients, with x along a and y in the plane of a and b: e₁₄ = 0.16, e₁₆ = 1.07, e₂₁ = 0.25, e₂₂ = 0.18, e₂₃ = 0.00, e₂₅ = 0.06, e₃₄ = 0.04 and e₃₆ = 0.12 C/m². Strain coefficients, for a free crystal, as calculated but too unsure to count: d₁₄ = 34.9, d₁₆ = 37.2, d₂₁ = 1.8, d₂₂ = 1.3, d₂₃ = −0.8, d₂₅ = 7.3, d₃₄ = 7.2 and d₃₆ = 4.4 pC/N.", "Elastic constants, with the atoms free and no field: C₁₁ = 109, C₁₂ = 35.9, C₁₃ = 8.1, C₂₂ = 111, C₂₃ = 8.7, C₃₃ = 34.3, C₄₄ = 7.4, C₅₅ = 7.6, C₆₆ = 31.3, C₁₅ = 1.4, C₂₅ = −1.8, C₃₅ = 0.1 and C₄₆ = −2.6 GPa.", "The longitudinal e is largest in size along (x, y, z) = (0.79, 0.60, 0.11), at +0.98 C/m². Of that, +0.24 comes from the electrons with the atoms held, and +0.74 from the atoms' shifts, to which the vibration at 21 cm⁻¹ (81% Cu and 16% Se, by kinetic energy) gives +0.70.", "The coupling k² of a plate's longitudinal thickness vibration is too unsure to count as a result, since a strain or a vibration is so soft that a small error in its stiffness would change it by more than a quarter. A shear thickness vibration's k² is too unsure to count as a result, since a small error in the forces would change it by more than a quarter.", "A clamped film's transverse coefficient e₃₁,f is too unsure to count as a result, since a small error in the forces would change it by more than a quarter.", "The strain coefficients d are too unsure to count one by one, since together they would change by more than a quarter with C₁₁, C₂₂, … C₆₆ each 1 GPa stiffer and the vibrations stiffer by their likely error. Most of that change comes from the vibrations, the lowest of which is at 21 cm⁻¹. So stiffened, the largest longitudinal d would be 12.5 pC/N and the largest shear coefficient would be 28.9 pC/N. A plate's largest voltage coefficient g is less sensitive, and is 60.9 mV m/N in size, with the field along (x, y, z) = (0.53, 0.53, 0.66). The hydrostatic coefficient, which is the polarisation that an equal pressure on all sides gives, is less sensitive, and is 2.3 pC/N in size. The least principal strain coefficient for a field along the polar axis is too unsure to count as a result, since a small error in the forces would change it by more than a quarter.", "Those oversensitive figures came out as follows: the longitudinal k² 2.7%, the shear k² 10.3%, e₃₁,f 1.17 C/m², e₃₁,f²/ε 3.7 GPa, the largest longitudinal d 19.9 pC/N, the largest shear coefficient 46.9 pC/N and the least principal strain coefficient −3.3 pC/N.", "For comparison, the crystal was relaxed again and calculated wholly in PBEsol, with a U of 2.8 eV on Cr, without dispersion forces. Its volume there is 0.1% larger. Its gap on the k-mesh is then 0.39 eV. That gives a largest longitudinal e of 0.33 C/m² and d of 6.4 pC/N. That relaxation, and any run in PBEsol with phonons or Berry phases, count in this record's times, but not in its values.", "The remaining notes are on the crystal's structure and ground state.", "The magnetic order is undecided, since the lowest states are too close to rank with confidence.", "The gap depends on the order: in r²SCAN+rVV10 and on the same k-points, another state, with opposed spins and no net moment, has a gap that is 0.18 eV wider."]}, "run_times": {"this_property": ["r²SCAN+rVV10 finite-difference Γ-point phonons with their ground state, 2 runs (10 atoms, spin-polarised): 6.1 min (100 k-points) and 20 min (448 k-points) on 16 vCPUs (AMD EPYC).", "r²SCAN+rVV10 single point with Berry-phase polarisation, 40 runs (10 atoms, spin-polarised): from 22 s (6×6×6 k-mesh) to 1.9 min (448 k-points) on 16 vCPUs (AMD EPYC), summing to 33 min.", "HSE06 single point (10 atoms, 36 k-points, spin-polarised): 52 s on 16 vCPUs (AMD EPYC).", "HSE06 DFPT permittivity and Born charges with their ground state (10 atoms, 36 k-points, spin-polarised): 30 min on 32 vCPUs (AMD EPYC).", "PBEsol+U single point, 20 runs (10 atoms, spin-polarised): from 9 s (3×3×3 k-mesh, light settings) to 46 s (192 k-points) on 4 vCPUs (AMD EPYC), summing to 6.2 min.", "PBEsol+U search for the lowest filling of the orbitals, 3 runs (10 atoms, 18 k-points, spin-polarised, light settings): 12 to 14 s each on 4 vCPUs (AMD EPYC), summing to 38 s.", "PBEsol+U single point with band energies, 6 runs (10 atoms, 180 k-points, spin-polarised): from 21 s (bands at 68 k-points) to 1.8 min (bands at 199 k-points) on 16 vCPUs (AMD EPYC), summing to 4.3 min.", "PBEsol+U DFPT permittivity and Born charges with their ground state (10 atoms, 180 k-points, further k-points of its own for the field's response, spin-polarised): 3.5 min on 16 vCPUs (AMD EPYC).", "PBEsol+U relaxation, 2 runs (10 atoms, spin-polarised): 19 s (180 k-points, 2 steps) and 28 s (100 k-points, 8 steps) on 16 vCPUs (AMD EPYC).", "PBEsol+U DFPT Γ-point phonons, permittivity and Born charges with their ground state (10 atoms, 180 k-points, further k-points of its own for the field's response, spin-polarised): 4.6 min on 16 vCPUs (AMD EPYC).", "PBEsol+U DFPT Γ-point phonons with their ground state (10 atoms, 800 k-points, spin-polarised): 6.3 min on 16 vCPUs (AMD EPYC).", "PBEsol+U single point with Berry-phase polarisation, 9 runs (10 atoms, 448 k-points, spin-polarised): 40 to 73 s each on 16 vCPUs (AMD EPYC), summing to 7.7 min.", "Together these used 39 vCPU-hours."]}}